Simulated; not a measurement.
{"formula": "CoBO3", "space_group": "R-3c", "property": "point defect", "of": {"defect": "Cl on O's site"}, "method": {"name": "r²SCAN supercell at one k-point, searched from several starting structures in PBEsol, corrected for its size, and set against HSE06's band edges", "program": "VASP 6.6.1, with our DFT code for the band edges and the permittivity, and pydefect 0.10.1 for the correction"}, "notes": ["Charges from +1 to −1 were calculated, in a supercell of 110 atoms whose images lie 9.5 Å apart. There, at one mean-value k-point, away from Γ, VASP relaxed nine defect structures with PBEsol, and then, with r²SCAN, the best at each charge that the defect held. A relaxation stops, often at its first step in the second functional, once it is predicted to gain under 4 meV more in the first or 8 meV in the second, and that gain is counted. One that runs out of steps may have up to 50 meV left. The size correction (after Kumagai and Oba) uses a static permittivity of 8.8.", "Only the nearest neighbours are listed, so longer bonds may be left out. The host's Co may turn high-spin beside a defect, which wasn't sought, so lower states may have been missed. HSE06 may make the gap of a non-magnetic compound of Co far too wide, as it does pyrite's by over 1 eV, so levels may lie nearer one edge or both than is given. The edges' error also passes into the formation energies of charged states, and of those with a shallow or localised carrier.", "The remaining notes are on the crystal's structure and ground state.", "The gap in r²SCAN is typically 20 to 30% too narrow, by our tests."], "caution": "Some of these results are doubtful; see the notes after them.", "structure": {"cell": {"a": 4.448, "c": 13.652}, "sites": [["Co", "6b", 0, 0, 0], ["B", "6a", 0, 0, 0.25], ["O", "18e", 0.3086, 0, 0.25]], "relaxed_in": "r²SCAN", "starting_structure": "a calculated one from the Open Quantum Materials Database"}, "values": {"host_band_gap_eV": 3.27, "stable_charges": [1, 0], "transition_levels": [{"charges": "+1/0", "above_valence_band_eV": 2.21, "below_conduction_band_eV": 1.05}], "formation_energy_with_fermi_level_at_valence_band_top_eV": {"+1": 3.0, "0": 5.22}, "formation_energy_with_fermi_level_in_mid_gap_eV": 4.64, "growth_for_these_energies": {"chemical_potentials_from_elements_at_0_K_eV": {"Cl": -1.2, "O": -0.78}, "in_equilibrium_with": ["the phases into which the crystal would decompose, in its place", "Cl₂ gas at 1000 K and 1 bar", "solid Co₂O₃ (structure by analogy)", "solid Co₃O₄ from the Materials Project"]}, "unpaired_electrons": {"+1": 0, "0": 1}, "capture_of_a_carrier": {"charge_before": 0, "captures": "hole", "zero_phonon_line_eV": 2.21, "relaxation_energy_eV": 0.15, "mean_phonon_energy_meV": 83, "huang_rhys_factor": 1.8, "classical_barrier_to_nonradiative_capture_eV": 7.06, "emission_peak_if_radiative_eV": 2.06, "emission_width_at_300_K_eV": 0.27}}, "ground_state": {"method": "r²SCAN", "program": "our DFT code", "energy_above_hull_meV_per_atom": 42, "magnetic_order": "none"}, "notes_on_the_results": {"notes": ["Aligned by the mean electrostatic potential, HSE06's valence-band top lies 1.38 eV below r²SCAN's, and its conduction-band bottom 0.75 eV above r²SCAN's, whose gap is 1.14 eV with the supercell's settings. Unless it is said below, a deep level stays put while those edges move, so its depth changes by that edge's shift.", "At a charge of +1, it has 1 B at 1.78 Å and 2 Co at 2.07 Å, where O had 1 B at 1.37 Å and 2 Co at 1.92 Å. At a charge of 0, with one unpaired electron and 63% of the atoms' spin on two Co, it has 1 B at 1.76 Å and 2 Co at 2.07 Å, where O had 1 B at 1.37 Å and 2 Co at 1.92 Å.", "By these energies the crystal can't form from O₂ at 1000 K and 1 bar (−1.10 eV for O), so, of the growths that its competing phases allow, the one that needs the least of that gas is taken, whether or not it is the best. These energies put the crystal 42 meV per atom above its competing phases of other formulas, so it is taken as level with them, which narrows the chemical potentials' range or fixes them.", "At a charge of 0 the defect can capture a hole from the valence-band top, which frees 2.21 eV. The atoms then move, by 0.6 amu^½ Å in mass-weighted distance, and give 0.15 eV to phonons, so the emission peaks at 2.06 eV. Of that relaxation, 0.06 eV is the correction for the cell's size, mostly for the ions' polarisation beyond it. The motion and its forces are only those within the cell. By the forces that set off that motion, the phonons' mean energy is 83 meV, and so the Huang–Rhys factor is 1.8. That makes the band 0.26 eV wide at half its height in the cold, and 0.27 eV at 300 K. The two states' parabolas cross 7.1 eV up, which is the classical barrier to capture without light. Any error in HSE06's gap passes into these energies. Stiff modes rule the phonons' mean energy, so the Huang–Rhys factor is a lower bound. In our tests in GaN, this method's emission peaks were 0.15 to 0.9 eV too low.", "At a charge of −1 the extra electrons spread widely from each of the search's usual starting structures that settled in PBEsol, whose conduction band lies too low. So three distorted starting structures were relaxed again at a k-point where that band lies 0.09 eV higher. None gave a settled structure with those electrons localised in the gap. A DX centre isn't ruled out.", "The supercell's shape and volume were held, and the strain around this Cl reaches its images, so the formation energies may be too high or too low."], "on_the_method": {"known_error": "Twenty donors' levels were 0.15 eV from measured ones on average, but the seven deeper than 0.1 eV were 0.4 off and the worst 1.4; formation energies were 0.5 eV off for Schottky and Frenkel pairs, nearly all in halides, and a like calculation of neutral oxygen vacancies was 0.8 eV off."}}, "run_times": {"this_property": ["Our DFT code, r²SCAN single point (10 atoms, 100 k-points): 5 s on 4 vCPUs (Intel Xeon).", "Our DFT code, HSE06 single point with band energies (10 atoms, 200 k-points, bands at 2 k-points): 50 s on 16 vCPUs (Intel Xeon).", "Our DFT code, r²SCAN single point with band energies (10 atoms, 245 k-points, bands at 4 k-points): 5 s on 4 vCPUs (Intel Xeon).", "Our DFT code, r²SCAN DFPT Γ-point phonons, permittivity and Born charges with their ground state (10 atoms, 320 k-points, further k-points of its own for the field's response): 26 s on 16 vCPUs (Intel Xeon).", "pydefect, finite-size charge corrections, 10 runs: 2 to 3 s each on 4 vCPUs (AMD EPYC), summing to 25 s.", "Its runs, timed or not, include those on the perfect crystal, and any on an element, but not those behind its hull of competing phases."]}}